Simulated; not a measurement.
{"formula": "Se2F", "space_group": "P1", "property": "electric field gradients and quadrupole couplings", "method": {"name": "r²SCAN+rVV10", "program": "dft", "known_error": "In our tests on 74 crystals, 83 quadrupole couplings of various elements lay typically 10% from the measured ones, and within 25% four times in five, though small ones can be far off."}, "notes": ["The gradients are for atoms at rest. Vzz is the tensor's principal value of largest size. A site's number counts its element's sites in the structure's order.", "The remaining notes are on the crystal's structure and ground state.", "The gap in r²SCAN+rVV10 is typically 20 to 30% too narrow, by our tests."], "caution": "The crystal's structure or ground state is in some doubt; see the notes after the results.", "structure": {"cell": {"a": 4.724, "b": 6.203, "c": 5.587, "alpha": 113.95, "beta": 113.12, "gamma": 93.83}, "sites": [["Se", "1a", 0, 0, 0], ["Se", "1a", 0.1832, 0.653, 0.7511], ["Se", "1a", 0.7078, 0.4829, 0.326], ["Se", "1a", 0.464, 0.2284, 0.4614], ["F", "1a", 0.1498, 0.1831, 0.8524], ["F", "1a", 0.8981, 0.8356, 0.1921]], "relaxed_in": "r²SCAN+rVV10", "starting_structure": "a calculated one from the Alexandria database"}, "values": {"sites": {"Se1": {"Vzz_1e21_V_per_m2": 45.8, "asymmetry": 0.74}, "Se2": {"Vzz_1e21_V_per_m2": -65.6, "asymmetry": 0.24}, "Se3": {"Vzz_1e21_V_per_m2": -66.0, "asymmetry": 0.32}, "Se4": {"Vzz_1e21_V_per_m2": -58.6, "asymmetry": 0.5}, "F1": {"Vzz_1e21_V_per_m2": 16.1, "asymmetry": 0.12, "Vzz_axis": "towards a neighbouring Se"}, "F2": {"Vzz_1e21_V_per_m2": 16.5, "asymmetry": 0.1, "Vzz_axis": "towards a neighbouring Se"}}}, "ground_state": {"method": "r²SCAN+rVV10", "program": "dft", "energy_above_hull_meV_per_atom": 96, "magnetic_order": "none"}, "notes_on_the_results": {"notes": ["By Löwdin's projections, F1's p orbital along the axis of Vzz holds 1.68 electrons, and the two across it 1.95 each on average; F2's p orbital along the axis of Vzz holds 1.68 electrons, and the two across it 1.95 each on average. These counts move charge from anions to cations, so they compare only between sites with like neighbours, and to about 0.03 electron. In our tests such counts followed large changes of a gradient, but not always those of about 10%.", "The remaining notes are on the crystal's structure and ground state.", "The crystal's relaxation moved far from the starting structure."]}, "run_times": {"this_property": ["r²SCAN+rVV10 single point with electric field gradients (6 atoms, 294 k-points): 14 s on 16 vCPUs (AMD EPYC).", "r²SCAN+rVV10 single point (6 atoms, 294 k-points): 14 s on 16 vCPUs (AMD EPYC).", "Together these used 7.5 vCPU-minutes."]}}